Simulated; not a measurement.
{"material": "monolayer ZrS₃ on RhTe₂", "family": "contacts to monolayer semiconductors", "design": {"channel": "ZrS3", "contact": "RhTe2", "face": null}, "system": "monolayer ZrS₃ on RhTe₂", "channel": "ZrS₃", "contact": "RhTe₂", "contact_structure": "1T", "contact_face": "(0001)", "method": "One unstrained sheet on a slab of the contact, relaxed in r²SCAN+rVV10 by our DFT code, with 0.1 eV of Gaussian smearing, from a structure that the learned potential PET-MAD had chosen and relaxed. The free sheet's HSE06 band edges, with spin–orbit shifts from r²SCAN in VASP, are placed by the electrostatic potential at the sheet's innermost atoms. The values are the cells' weighted mean.", "check_against_measurements": {"summary": "Against published spectra of 18 monolayers on clean conductors (such as those of Bruix et al.), hole barriers were 0.20 eV off (root mean square, and 0.64 at worst), and the change from one channel to another 0.13 eV off, while three monolayer transistors' electron barriers (Xing et al. and Liu et al.) were 0.16 to 0.63 eV under the calculated ones. The change from one contact to another is much less sure: in those spectra it was 0.23 eV off, no better than predicting no change (0.20), and in devices, mostly of thicker flakes that were calculated as one sheet, it was 0.34 eV off against 0.42, a gain that rests on one laboratory's series, with only 5 of 14 large calculated changes measured at half their size or more. One more measured contact gave no result, as its relaxation didn't settle. A later comparison, with one spectrum each of MoSSe, WSSe, PtTe₂, phosphorene, arsenene and PbI₂ (such as that of Sakano et al.), was worse: their hole barriers were 0.38 eV off (0.73 for phosphorene), and a change of channel 0.41 eV, against 0.73 for predicting none. Beyond those, only the dichalcogenides of Mo and W, PtSe₂, InSe and GaSe were compared. The other properties, the metallic compounds and most of the other contacts weren't.", "properties": {"electron barrier": {"bar": "missed, with an error of 0.23 eV in a change of contact in spectra, against 0.20 for predicting no change, though it met the bar in devices and, over all the spectra, for a change of channel", "least_change_taken_as_resolved": "0.45 eV"}, "hole barrier": {"bar": "missed, with an error of 0.23 eV in a change of contact in spectra, against 0.20 for predicting no change, though it met the bar in devices and, over all the spectra, for a change of channel", "least_change_taken_as_resolved": "0.45 eV"}}, "failed": {"a barrier's change between two contacts, against spectra": "an error in a change of 0.23 eV, against a bar of 0.40 and 0.20 for predicting no change, though it beat that against devices"}}, "limits": "This is an ideal, clean and static contact to an undoped sheet, unlike a metal that is evaporated straight onto one. The free sheet's edges are moved rigidly, which leaves out the contact's screening of the gap and the mixing of their states. Barriers read from transistors can be far lower. Only pure Fe, Co and Ni have spin, and no charge density wave is looked for, though a contact's free top layer can relax into one. The sheet can shift one thin slab's work function by up to about 0.3 eV.", "definitions": "The electron barrier is the sheet's conduction edge less the Fermi level, and the hole barrier the Fermi level less its valence edge. The spacing is between the two facing planes of atoms. The work of separation parts the two without letting either relax.", "free_sheet": {"structure": "ZrSe₃ type", "lattice_A": [3.635, 5.155], "ionisation_energy_eV": 6.634, "electron_affinity_eV": 4.61}, "values": {"electron_barrier_eV": 0.555, "hole_barrier_eV": 1.469, "work_function_of_slab_underside_eV": 5.193, "vacuum_level_change_on_adding_sheet_eV": -0.035, "rigid_work_of_separation_J_per_m2": 0.283, "spacing_between_outer_planes_A": 3.439}, "cells": [{"contact_thickness": "2 layers", "contact_strains": [0.0116, -0.0061], "area_A2": 187.36, "weight": 1, "values": {"electron_barrier_eV": 0.555, "hole_barrier_eV": 1.469, "work_function_of_slab_underside_eV": 5.193, "vacuum_level_change_on_adding_sheet_eV": -0.035, "rigid_work_of_separation_J_per_m2": 0.283, "spacing_between_outer_planes_A": 3.439}, "largest_force_eV_per_A": 0.036, "structure_from_learned_potential": {"cell_A": [[0.0, 10.31, 0.0], [-18.173, 0.0, 0.0], [0.0, 0.0, 31.524]], "symbols": ["Zr", "Zr", "S", "S", "S", "S", "S", "S", "Zr", "Zr", "S", "S", "S", "S", "S", "S", "Zr", "Zr", "S", "S", "S", "S", "S", "S", "Zr", "Zr", "S", "S", "S", "S", "S", "S", "Zr", "Zr", "S", "S", "S", "S", "S", "S", "Zr", "Zr", "S", "S", "S", "S", "S", "S", "Zr", "Zr", "S", "S", "S", "S", "S", "S", "Zr", "Zr", "S", "S", "S", "S", "S", "S", "Zr", "Zr", "S", "S", "S", "S", "S", "S", "Zr", "Zr", "S", "S", "S", "S", "S", "S", "Te", "Te", "Te", "Te", "Te", "Te", "Te", "Te", "Te", "Te", "Te", "Te", "Te", "Te", "Rh", "Rh", "Rh", "Rh", "Rh", "Rh", "Rh", "Rh", "Rh", "Rh", "Rh", "Rh", "Rh", "Rh", "Te", "Te", "Te", "Te", "Te", "Te", "Te", "Te", "Te", "Te", "Te", "Te", "Te", "Te", "Te", "Te", "Te", "Te", "Te", "Te", "Te", "Te", "Te", "Te", "Te", "Te", "Te", "Te", "Rh", "Rh", "Rh", "Rh", "Rh", "Rh", "Rh", "Rh", "Rh", "Rh", "Rh", "Rh", "Rh", "Rh", "Te", "Te", "Te", "Te", "Te", "Te", "Te", "Te", "Te", "Te", "Te", "Te", "Te", "Te"], "positions_A": [[-27.798, 6.252, 22.95], [-25.971, 8.828, 20.168], [-27.767, 7.797, 18.568], [-25.982, 7.283, 24.524], [-27.789, 9.865, 18.587], [-25.981, 10.375, 24.524], [-27.791, 8.828, 22.025], [-25.979, 11.405, 21.074], [-27.797, 11.407, 22.95], [-25.993, 13.977, 20.171], [-27.802, 12.961, 18.552], [-25.982, 12.439, 24.524], [-27.832, 15.027, 18.617], [-25.982, 15.529, 24.524], [-27.806, 13.979, 22.027], [-25.98, 16.56, 21.079], [-24.163, 6.252, 22.952], [-22.339, 8.841, 20.176], [-24.128, 7.785, 18.604], [-22.345, 7.283, 24.524], [-24.164, 9.851, 18.568], [-22.345, 10.376, 24.523], [-24.158, 8.832, 22.03], [-22.346, 11.413, 21.074], [-24.163, 11.409, 22.951], [-22.358, 13.991, 20.163], [-24.161, 12.964, 18.559], [-22.347, 12.44, 24.524], [-24.21, 15.03, 18.6], [-22.345, 15.528, 24.523], [-24.168, 13.983, 22.025], [-22.346, 16.566, 21.079], [-20.527, 6.253, 22.949], [-18.7, 8.844, 20.173], [-20.512, 7.79, 18.618], [-18.711, 7.283, 24.521], [-20.519, 9.856, 18.566], [-18.709, 10.376, 24.522], [-20.519, 8.835, 22.031], [-18.712, 11.414, 21.074], [-20.528, 11.41, 22.95], [-18.726, 13.993, 20.156], [-20.541, 12.952, 18.576], [-18.713, 12.44, 24.522], [-20.564, 15.019, 18.562], [-18.71, 15.528, 24.521], [-20.534, 13.987, 22.02], [-18.71, 16.567, 21.072], [-16.893, 6.253, 22.945], [-15.062, 8.832, 20.164], [-16.893, 7.808, 18.582], [-15.078, 7.283, 24.52], [-16.865, 9.874, 18.583], [-15.075, 10.375, 24.522], [-16.882, 8.832, 22.025], [-15.076, 11.407, 21.074], [-16.893, 11.409, 22.948], [-15.094, 13.98, 20.159], [-16.924, 12.939, 18.578], [-15.079, 12.439, 24.522], [-16.908, 15.006, 18.552], [-15.077, 15.528, 24.52], [-16.903, 13.986, 22.018], [-15.076, 16.561, 21.068], [-13.26, 6.252, 22.946], [-11.429, 8.822, 20.163], [-13.249, 7.815, 18.548], [-11.445, 7.283, 24.521], [-13.232, 9.882, 18.601], [-11.442, 10.374, 24.523], [-13.249, 8.827, 22.022], [-11.44, 11.402, 21.074], [-13.259, 11.407, 22.949], [-11.458, 13.97, 20.168], [-13.284, 12.951, 18.558], [-11.445, 12.438, 24.522], [-13.274, 15.017, 18.595], [-11.444, 15.528, 24.521], [-13.271, 13.98, 22.021], [-11.442, 16.556, 21.073], [-2.612, 7.335, 15.173], [-1.268, 3.654, 15.202], [-0.023, -0.012, 15.23], [-6.518, 8.086, 15.166], [-5.165, 4.393, 15.19], [-3.906, 0.726, 15.253], [-10.416, 8.821, 15.179], [-9.073, 5.143, 15.19], [-7.791, 1.446, 15.26], [-14.308, 9.554, 15.202], [-12.976, 5.883, 15.201], [-11.677, 2.176, 15.243], [-16.878, 6.602, 15.196], [-15.556, 2.921, 15.22], [-4.775, 6.614, 13.806], [-3.425, 2.92, 13.827], [-2.178, 9.581, 13.838], [-8.677, 7.36, 13.798], [-7.335, 3.651, 13.844], [-6.05, 10.328, 13.834], [-12.572, 8.101, 13.804], [-11.242, 4.393, 13.845], [-9.932, 0.743, 13.835], [-16.469, 8.834, 13.83], [-15.13, 5.139, 13.827], [-13.822, 1.462, 13.833], [-0.859, 5.873, 13.812], [-17.706, 2.19, 13.829], [-3.018, 5.152, 12.456], [-1.688, 1.472, 12.455], [-0.446, 8.117, 12.457], [-6.932, 5.88, 12.456], [-5.587, 2.224, 12.456], [-4.326, 8.856, 12.461], [-10.836, 6.621, 12.455], [-9.492, 2.958, 12.462], [-8.199, 9.596, 12.458], [-14.73, 7.374, 12.455], [-13.389, 3.683, 12.46], [-12.082, 0.018, 12.455], [-17.282, 4.416, 12.458], [-15.973, 0.736, 12.457], [-2.596, 7.364, 9.761], [-1.298, 3.682, 9.761], [0.0, 0.0, 9.761], [-6.49, 8.1, 9.761], [-5.192, 4.418, 9.761], [-3.894, 0.736, 9.761], [-10.385, 8.837, 9.761], [-9.087, 5.155, 9.761], [-7.788, 1.473, 9.761], [-14.279, 9.573, 9.761], [-12.981, 5.891, 9.761], [-11.683, 2.209, 9.761], [-16.875, 6.628, 9.761], [-15.577, 2.946, 9.761], [-4.76, 6.628, 8.399], [-3.462, 2.946, 8.399], [-2.164, 9.573, 8.399], [-8.654, 7.364, 8.399], [-7.356, 3.682, 8.399], [-6.058, 10.31, 8.399], [-12.548, 8.1, 8.399], [-11.25, 4.418, 8.399], [-9.952, 0.736, 8.399], [-16.442, 8.837, 8.399], [-15.144, 5.155, 8.399], [-13.846, 1.473, 8.399], [-0.865, 5.891, 8.399], [-17.74, 2.209, 8.399], [-3.029, 5.155, 7.0], [-1.731, 1.473, 7.0], [-0.433, 8.1, 7.0], [-6.923, 5.891, 7.0], [-5.625, 2.209, 7.0], [-4.327, 8.837, 7.0], [-10.817, 6.628, 7.0], [-9.519, 2.946, 7.0], [-8.221, 9.573, 7.0], [-14.712, 7.364, 7.0], [-13.414, 3.682, 7.0], [-12.116, 0.0, 7.0], [-17.308, 4.418, 7.0], [-16.01, 0.736, 7.0]]}, "structure_after_dft": {"cell_A": [[0.0, 10.31, 0.0], [-18.173, 0.0, 0.0], [0.0, 0.0, 31.524]], "symbols": ["Zr", "Zr", "S", "S", "S", "S", "S", "S", "Zr", "Zr", "S", "S", "S", "S", "S", "S", "Zr", "Zr", "S", "S", "S", "S", "S", "S", "Zr", "Zr", "S", "S", "S", "S", "S", "S", "Zr", "Zr", "S", "S", "S", "S", "S", "S", "Zr", "Zr", "S", "S", "S", "S", "S", "S", "Zr", "Zr", "S", "S", "S", "S", "S", "S", "Zr", "Zr", "S", "S", "S", "S", "S", "S", "Zr", "Zr", "S", "S", "S", "S", "S", "S", "Zr", "Zr", "S", "S", "S", "S", "S", "S", "Te", "Te", "Te", "Te", "Te", "Te", "Te", "Te", "Te", "Te", "Te", "Te", "Te", "Te", "Rh", "Rh", "Rh", "Rh", "Rh", "Rh", "Rh", "Rh", "Rh", "Rh", "Rh", "Rh", "Rh", "Rh", "Te", "Te", "Te", "Te", "Te", "Te", "Te", "Te", "Te", "Te", "Te", "Te", "Te", "Te", "Te", "Te", "Te", "Te", "Te", "Te", "Te", "Te", "Te", "Te", "Te", "Te", "Te", "Te", "Rh", "Rh", "Rh", "Rh", "Rh", "Rh", "Rh", "Rh", "Rh", "Rh", "Rh", "Rh", "Rh", "Rh", "Te", "Te", "Te", "Te", "Te", "Te", "Te", "Te", "Te", "Te", "Te", "Te", "Te", "Te"], "positions_A": [[-27.8, 6.252, 22.948], [-25.967, 8.831, 20.182], [-27.774, 7.805, 18.592], [-25.984, 7.289, 24.518], [-27.788, 9.876, 18.62], [-25.978, 10.375, 24.516], [-27.79, 8.829, 22.052], [-25.981, 11.408, 21.072], [-27.798, 11.407, 22.947], [-25.995, 13.981, 20.183], [-27.807, 12.978, 18.567], [-25.982, 12.445, 24.515], [-27.828, 15.047, 18.664], [-25.982, 15.528, 24.517], [-27.807, 13.981, 22.052], [-25.982, 16.563, 21.08], [-24.164, 6.256, 22.949], [-22.335, 8.845, 20.187], [-24.133, 7.781, 18.646], [-22.346, 7.292, 24.517], [-24.162, 9.851, 18.583], [-22.346, 10.38, 24.514], [-24.158, 8.837, 22.055], [-22.348, 11.418, 21.071], [-24.164, 11.413, 22.945], [-22.362, 13.996, 20.175], [-24.164, 12.963, 18.588], [-22.349, 12.451, 24.514], [-24.202, 15.034, 18.622], [-22.345, 15.531, 24.515], [-24.17, 13.988, 22.048], [-22.348, 16.57, 21.079], [-20.529, 6.26, 22.945], [-18.7, 8.849, 20.19], [-20.511, 7.774, 18.671], [-18.71, 7.293, 24.514], [-20.513, 9.843, 18.572], [-18.714, 10.381, 24.513], [-20.522, 8.842, 22.056], [-18.715, 11.42, 21.074], [-20.531, 11.417, 22.944], [-18.729, 13.998, 20.171], [-20.543, 12.942, 18.617], [-18.713, 12.452, 24.514], [-20.555, 15.012, 18.571], [-18.713, 15.532, 24.512], [-20.538, 13.995, 22.043], [-18.711, 16.571, 21.073], [-16.895, 6.257, 22.943], [-15.06, 8.834, 20.184], [-16.894, 7.806, 18.624], [-15.077, 7.29, 24.514], [-16.859, 9.877, 18.616], [-15.08, 10.376, 24.515], [-16.884, 8.837, 22.053], [-15.077, 11.411, 21.078], [-16.896, 11.414, 22.945], [-15.094, 13.984, 20.178], [-16.926, 12.937, 18.621], [-15.077, 12.447, 24.514], [-16.901, 15.007, 18.572], [-15.081, 15.529, 24.513], [-16.907, 13.992, 22.043], [-15.078, 16.565, 21.071], [-13.262, 6.253, 22.945], [-11.425, 8.824, 20.181], [-13.251, 7.821, 18.577], [-11.445, 7.287, 24.515], [-13.226, 9.891, 18.64], [-11.442, 10.372, 24.516], [-13.25, 8.829, 22.051], [-11.44, 11.404, 21.076], [-13.26, 11.408, 22.947], [-11.458, 13.973, 20.186], [-13.289, 12.956, 18.593], [-11.443, 12.443, 24.515], [-13.27, 15.027, 18.631], [-11.446, 15.526, 24.516], [-13.272, 13.983, 22.05], [-11.445, 16.559, 21.076], [-2.625, 7.314, 15.138], [-1.264, 3.618, 15.171], [-0.036, -0.052, 15.188], [-6.529, 8.049, 15.137], [-5.169, 4.343, 15.151], [-3.922, 0.684, 15.209], [-10.415, 8.788, 15.15], [-9.071, 5.088, 15.147], [-7.798, 1.406, 15.22], [-14.311, 9.517, 15.172], [-12.958, 5.848, 15.157], [-11.67, 2.146, 15.204], [-16.875, 6.574, 15.151], [-15.541, 2.893, 15.196], [-4.783, 6.578, 13.785], [-3.419, 2.878, 13.799], [-2.187, 9.56, 13.791], [-8.683, 7.318, 13.778], [-7.333, 3.604, 13.799], [-6.065, 10.288, 13.799], [-12.567, 8.078, 13.779], [-11.236, 4.357, 13.794], [-9.933, 0.708, 13.801], [-16.465, 8.816, 13.788], [-15.119, 5.111, 13.801], [-13.814, 1.428, 13.807], [-0.862, 5.85, 13.797], [-17.691, 2.158, 13.808], [-3.021, 5.115, 12.437], [-1.662, 1.447, 12.425], [-0.448, 8.081, 12.432], [-6.937, 5.839, 12.428], [-5.57, 2.174, 12.422], [-4.334, 8.809, 12.428], [-10.839, 6.588, 12.42], [-9.483, 2.91, 12.42], [-8.208, 9.545, 12.422], [-14.724, 7.339, 12.428], [-13.387, 3.641, 12.428], [-12.074, -0.017, 12.42], [-17.278, 4.388, 12.446], [-15.957, 0.709, 12.422], [-2.596, 7.364, 9.794], [-1.298, 3.682, 9.794], [0.0, 0.0, 9.794], [-6.49, 8.1, 9.794], [-5.192, 4.418, 9.794], [-3.894, 0.736, 9.794], [-10.385, 8.837, 9.794], [-9.087, 5.155, 9.794], [-7.788, 1.473, 9.794], [-14.279, 9.573, 9.794], [-12.981, 5.891, 9.794], [-11.683, 2.209, 9.794], [-16.875, 6.628, 9.794], [-15.577, 2.946, 9.794], [-4.76, 6.628, 8.434], [-3.462, 2.946, 8.434], [-2.164, 9.573, 8.434], [-8.654, 7.364, 8.434], [-7.356, 3.682, 8.434], [-6.058, 10.31, 8.434], [-12.548, 8.1, 8.434], [-11.25, 4.418, 8.434], [-9.952, 0.736, 8.434], [-16.442, 8.837, 8.434], [-15.144, 5.155, 8.434], [-13.846, 1.473, 8.434], [-0.865, 5.891, 8.434], [-17.74, 2.209, 8.434], [-3.029, 5.155, 7.038], [-1.731, 1.473, 7.038], [-0.433, 8.1, 7.038], [-6.923, 5.891, 7.038], [-5.625, 2.209, 7.038], [-4.327, 8.837, 7.038], [-10.817, 6.628, 7.038], [-9.519, 2.946, 7.038], [-8.221, 9.573, 7.038], [-14.712, 7.364, 7.038], [-13.414, 3.682, 7.038], [-12.116, 0.0, 7.038], [-17.308, 4.418, 7.038], [-16.01, 0.736, 7.038]]}}], "run_times": ["starting structure from the learned potential PET-MAD (164 atoms): 109 s on 16 vCPUs (AMD EPYC).", "r²SCAN+rVV10 relaxation in our DFT code (164 atoms): 1,325 s on 60 vCPUs (AMD EPYC).", "r²SCAN+rVV10 single point in our DFT code (164 atoms): 261 s on 60 vCPUs (Intel Xeon).", "r²SCAN+rVV10 single points on the whole and its two parts in our DFT code (164 atoms): 360 s on 60 vCPUs (AMD EPYC)."]}